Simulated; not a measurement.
{"formula": "ZnTe", "space_group": "P6_3mc", "property": "dielectric response", "method": {"name": "r²SCAN perturbation theory for the field, and r²SCAN+rVV10 finite displacements for the vibrations, at 0 K", "program": "dft", "known_error": "In our tests against measurements, in r²SCAN, electronic permittivities of main-group and closed-shell compounds were typically 4% too high (65 crystals), and static ones under 20 were 4% off (85, mostly measured at room temperature)."}, "notes": ["The indices and the reflectance, at normal incidence, hold well below the gap and above the vibrations, and the polarisability is by Clausius and Mossotti's relation. A single permittivity is a mean over directions, and the single index and the reflectance follow from the mean electronic permittivity. The principal indices are listed lowest first, and the birefringence is their spread.", "Tensors have x along a and y in the plane of a and b, and a Born tensor is that of the atom at its site's listed position, with a row for each direction of the field.", "The listed frequencies are harmonic, at Γ and transverse, with each degenerate set given once. Stability away from Γ wasn't calculated.", "The static permittivity is for a cell that keeps its shape, so it leaves out any part from a piezoelectric strain.", "The values leave out spin–orbit coupling.", "The remaining notes are on the crystal's structure and ground state.", "A real form can lie above another if it is made at high pressure or temperature. DFT can also misrank two forms, as r²SCAN puts rutile above anatase, and hcp Co above bcc.", "The gap in r²SCAN+rVV10 is typically 20 to 30% too narrow, by our tests.", "With spin–orbit coupling a gap in r²SCAN+rVV10 is usually too narrow, so it needn't be nearer the real one than the gap without."], "values": {"static_permittivity": 9.98, "electronic_permittivity": 7.64, "ionic_permittivity": 2.34, "refractive_index": 2.76, "principal_refractive_indices": [2.753, 2.753, 2.783], "birefringence": 0.029, "reflectance_below_the_gap": 0.22, "electronic_polarisability_Å3_per_formula_unit": 9.25, "static_permittivity_tensor": [[9.82, 0, 0], [0, 9.82, 0], [0, 0, 10.3]], "electronic_permittivity_tensor": [[7.58, 0, 0], [0, 7.58, 0], [0, 0, 7.74]], "born_charges_e": [{"site": "Zn", "mean": 1.95, "tensor": [[1.91, 0, 0], [0, 1.91, 0], [0, 0, 2.03]]}, {"site": "Te", "mean": -1.95, "tensor": [[-1.91, 0, 0], [0, -1.91, 0], [0, 0, -2.03]]}], "infrared_active_frequencies_cm-1": [181, 182], "permittivity_that_each_adds": [0.85, 1.49], "other_optical_frequencies_cm-1": [41, 139, 176, 181], "highest_polar_longitudinal_frequency_cm-1": 209}, "measured": ["Measured on ZnTe (sphalerite, F-43m): electronic permittivity 7.28.", "Measured on ZnTe (F-43m): electronic permittivity 7.28 (300 K).", "Measured on ZnTe (cubic, F-43m): electronic permittivity 7.3 (300 K).", "Measured on ZnTe (F-43m): highest zone-centre phonon 176.8 cm⁻¹ (inelastic neutron scattering at room temperature).", "Measured on ZnTe (zinc blende, F-43m): highest zone-centre phonon 177 cm⁻¹ (single crystal, 300 K, off-resonance Raman).", "Measured on ZnTe (cubic, point group -43m, F-43m): refractive index 3.06 (single crystal, at 589 nm).", "Measured on ZnTe (cubic, point group -43m, F-43m): refractive index 2.93 (single crystal, at 690 nm).", "Measured on ZnTe (zincblende, F-43m): refractive index 2.8 (at 1030 nm).", "Measured on ZnTe (cubic, F-43m): static permittivity 10.4 (300 K).", "Measured on ZnTe (zincblende, F-43m): static permittivity 9.7 (300 K).", "Measured on ZnTe (phase not stated): static permittivity 10.1 (low frequency).", "Measured on ZnTe (ZnS structure, F-43m): zone-centre LO phonon 206 cm⁻¹ (infrared reflectivity oscillator fit).", "Measured on ZnTe (zincblende, F-43m): zone-centre LO phonon 208 cm⁻¹.", "Measured on ZnTe (F-43m): zone-centre LO phonon 200 cm⁻¹."], "structure": {"cell": {"a": 4.288, "c": 7.066}, "sites": [["Zn", "2b", "1/3", "2/3", 0], ["Te", "2b", "1/3", "2/3", 0.3732]], "relaxed_in": "r²SCAN+rVV10", "starting_structure": "a measured one from the Crystallography Open Database"}, "ground_state": {"method": "r²SCAN+rVV10", "program": "dft", "energy_above_hull_meV_per_atom": 6, "magnetic_order": "none"}, "notes_on_the_results": {"notes": ["Of the 2.34 that the ions add to the mean permittivity, 1.49 comes from the vibration at 182 cm⁻¹ (kinetic energy 66% Zn and 34% Te) and 0.85 from that at 181 cm⁻¹ (66% Zn and 34% Te). The polar vibrations' mean frequency, weighted by what each adds and taken over inverse squares, is 182 cm⁻¹.", "The lowest optical vibration's kinetic energy is 62% Te and 38% Zn, and the highest one's 66% Zn and 34% Te.", "The remaining notes are on the crystal's structure and ground state.", "The crystal lies 6 meV per atom above another structure of this formula, a measured one (COD 1523214) in space group F-43m."]}, "run_times": {"this_property": ["r²SCAN+rVV10 finite-difference Γ-point phonons with their ground state (4 atoms, 196 k-points): 54 s on 16 vCPUs (AMD EPYC).", "r²SCAN DFPT permittivity and Born charges with their ground state (4 atoms, 196 k-points, 600-point k-mesh for the field's response in a reduced basis): 2.0 min on 4 vCPUs (AMD EPYC).", "Together these used 22 vCPU-minutes."]}}